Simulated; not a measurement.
{"formula": "HgGeS", "space_group": "Pmmn", "property": "Raman spectrum", "method": {"name": "harmonic modes at Γ, from force constants by displacements in r²SCAN+rVV10", "program": "The DFT code, with our own scripts for the modes and their symmetries", "known_error": "In our tests on 8 metals, half of 23 measured Raman lines were met within 2.1%, but three were 13 to 15% off; none of those crystals had an imaginary mode at Γ."}, "notes": ["Only a few kinds of bond are examined in naming a mode's motion, so it may also stretch others.", "The lines' areas aren't calculated.", "The k-points can move a metal's low modes far: in our tests a denser mesh raised one by half in one metal, and made a large imaginary one real in another.", "The values leave out spin–orbit coupling."], "caution": "Some of these results are doubtful; see the notes after them.", "structure": {"origin_choice": 2, "cell": {"a": 3.516, "b": 5.369, "c": 7.551}, "sites": [["Hg", "2a", 0.25, 0.25, 0.0412], ["Ge", "2b", 0.25, 0.75, 0.6125], ["S", "2a", 0.25, 0.25, 0.6069]], "relaxed_in": "r²SCAN+rVV10", "starting_structure": "a calculated one from the Alexandria database"}, "values": {"lines_allowed_by_symmetry": 9, "strongest_line_cm-1": null, "strongest_line_percent_of_area": null, "strongest_line_efficiency_1e-9_per_cm_per_sr": null, "total_efficiency_1e-9_per_cm_per_sr": null, "lines": [{"frequency_cm-1": 32, "symmetry": "B2g", "kinetic_energy_and_motion": "Hg 98%"}, {"frequency_cm-1": 36, "symmetry": "Ag", "kinetic_energy_and_motion": "Hg 95%"}, {"frequency_cm-1": 54, "symmetry": "B3g", "kinetic_energy_and_motion": "Hg 88%"}, {"frequency_cm-1": 67, "symmetry": "B3g", "kinetic_energy_and_motion": "Ge 86%; stretches Ge–S"}, {"frequency_cm-1": 85, "symmetry": "B2g", "kinetic_energy_and_motion": "Ge 79%, S 19%"}, {"frequency_cm-1": 105, "symmetry": "Ag", "kinetic_energy_and_motion": "Ge 68%, S 27%"}, {"frequency_cm-1": 213, "symmetry": "B3g", "kinetic_energy_and_motion": "S 98%; stretches Ge–S"}, {"frequency_cm-1": 215, "symmetry": "B2g", "kinetic_energy_and_motion": "S 80%, Ge 20%; stretches Ge–S"}, {"frequency_cm-1": 298, "symmetry": "Ag", "kinetic_energy_and_motion": "S 71%, Ge 29%; stretches Ge–S"}], "optical_modes_by_where_symmetry_allows_them": {"Raman": "3Ag + 3B2g + 3B3g", "infrared": "2B1u + 2B2u + 2B3u"}}, "ground_state": {"method": "r²SCAN+rVV10", "program": "dft", "energy_above_hull_meV_per_atom": 83, "magnetic_order": "none"}, "notes_on_the_results": {"notes": ["In r²SCAN+rVV10 the crystal has no gap, so any laser would be in resonance.", "An imaginary frequency means that in r²SCAN+rVV10 the crystal would distort along that vibration. Moving the atoms along the vibration at 125i cm⁻¹ would lower the space group to Pmn2_1.", "An imaginary mode, B2u at 125i cm⁻¹, isn't Raman-active, and so isn't among the lines.", "Its harmonic spectrum, by frozen waves, has a mode of 125i cm⁻¹ at Γ, so the crystal may distort at 0 K, and all of this is for the undistorted structure.", "The remaining notes are on the crystal's structure and ground state.", "The crystal's relaxation began in space group P2_1/m with 6 atoms in the primitive cell, and ended within 0.03 Å of the higher symmetry of space group Pmmn."]}, "run_times": {"this_property": ["r²SCAN+rVV10 finite-difference Γ-point phonons with their ground state (6 atoms, 616 k-points): 2.7 min on 16 vCPUs (AMD EPYC)."]}}